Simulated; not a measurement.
{"formula": "LaPt2GaAl", "space_group": "I-4m2", "property": "plasma frequency and Fermi velocity", "method": {"name": "r²SCAN", "program": "The DFT code and BoltzTraP2 26.3.1", "known_error": "In our tests on 28 metals, its plasma frequencies missed the measured ones by 13% in the median and were mostly too high, most of all in the magnets Fe and FeSn, at 1.7 and 2.6 times the measured."}, "notes": ["BoltzTraP2 interpolated the bands from 525 irreducible k-points. The sums over the Fermi surface are at 300 K, without spin–orbit coupling. The plasma frequency is Drude's, unscreened. All electrons are taken to have one mean free path λ, which isn't calculated. Correlations that make electrons heavier are left out."], "caution": "The crystal's structure or ground state is in some doubt; see the notes after the results.", "values": {"plasma_frequency_eV": 5.62, "rms_fermi_velocity_1e5_m_per_s": 6.15, "resistivity_times_mean_free_path_1e-16_ohm_m2": 10.1, "lowest_plasma_frequency_eV": 3.74, "highest_plasma_frequency_eV": 6.36, "resistivity_times_mean_free_path_along_best_axis_1e-16_ohm_m2": 7.89, "resistivity_times_mean_free_path_along_worst_axis_1e-16_ohm_m2": 22.4}, "structure": {"cell": {"a": 4.228, "c": 11.051}, "sites": [["La", "2a", 0, 0, 0], ["Pt", "4e", 0, 0, 0.3766], ["Ga", "2c", 0, 0.5, 0.25], ["Al", "2d", 0, 0.5, 0.75]], "relaxed_in": "r²SCAN", "starting_structure": "a calculated one from the Alexandria database"}, "ground_state": {"method": "r²SCAN", "program": "dft", "energy_above_hull_meV_per_atom": 19, "magnetic_order": "none"}, "notes_on_the_results": {"notes": ["The plasma frequency is 6.36 eV in the ab plane and 3.74 along c, with a root mean square of 5.62. On their own k-mesh, these sums have 0.63 states per eV and atom at the Fermi level.", "The resistivity times λ is 7.89 × 10⁻¹⁶ Ω m² in the ab plane and 22.4 along c, with a harmonic mean of 10.1.", "The remaining notes are on the crystal's structure and ground state.", "Another structure of this formula, one built by analogy with a form of LaPt₂AlSi, in space group P4/nmm, lies 11 meV per atom below the crystal."]}, "run_times": {"this_property": ["r²SCAN single point with band energies, 4 runs (5 atoms, 512 k-points): from 16 s (bands at 89 k-points) to 34 s (bands at 320 k-points) on 4 vCPUs (Intel Xeon), summing to 1.8 min.", "r²SCAN single point with band energies (5 atoms, 512 k-points, bands at 525 k-points): 8 s on 16 vCPUs (AMD EPYC).", "BoltzTraP2, band interpolation and Boltzmann transport, 3 runs (5 atoms, 5 bands): from 10 s (89 irreducible k-points) to 11 s (525 irreducible k-points) on 4 vCPUs (Intel Xeon), summing to 31 s.", "Together these used 11 vCPU-minutes."]}}